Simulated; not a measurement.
{"formula": "Tl7SbSe6", "space_group": "R3", "property": "relaxed structure and formation energy", "method": {"name": "r²SCAN+rVV10", "program": "our DFT code"}, "notes": ["The values with spin–orbit coupling rest on a further run, with no atom moved. All the others leave it out. In our tests on six compounds, our DFT code and VASP differed by 0.01 eV per atom on average in the coupling's effect on the formation energy.", "The hull is built from a list of measured and predicted phases of these elements, in the same method. Most of those were relaxed by a learned potential and then loosely by DFT, which in a few left the potential's cell as it was.", "Without spin–orbit coupling, which lowers free atoms of Tl, Pb, Bi and Po, the cohesive energy is too high.", "A label such as Tl1 counts that element's sites, in the structure's order.", "The formation energy is relative to hcp Tl, rhombohedral Sb and trigonal Se.", "Our list of phases has no other structure of this formula, so none was compared.", "Without spin–orbit coupling, a narrow gap in r²SCAN+rVV10 of a compound of Sb, Te, Hg or Tl can be too wide as well as too narrow."], "caution": "Some of these results are doubtful; see the notes after them.", "structure": {"cell": {"a": 8.905, "c": 19.023}, "sites": [["Tl", "3a", 0, 0, 0], ["Tl", "9b", 0.0194, 0.2427, 0.8133], ["Tl", "9b", 0.0204, 0.7868, 0.3101], ["Sb", "3a", 0, 0, 0.5409], ["Se", "9b", 0.1047, 0.337, 0.6507], ["Se", "9b", 0.1227, 0.7412, 0.1412]], "relaxed_in": "r²SCAN+rVV10", "before_relaxation": {"source": "a calculated one from the Alexandria database", "space_group": "R3", "cell": {"a": 9.105, "c": 19.603}, "sites": [["Tl", "3a", 0, 0, 0], ["Tl", "9b", 0.0173, 0.2501, 0.8184], ["Tl", "9b", 0.0179, 0.7798, 0.3219], ["Sb", "3a", 0, 0, 0.5489], ["Se", "9b", 0.1017, 0.3418, 0.6553], ["Se", "9b", 0.12, 0.7347, 0.1512]]}}, "values": {"formation_energy_eV_per_atom": -0.352, "energy_above_hull_meV_per_atom": 56, "cohesive_energy_eV_per_atom": 2.89, "band_gap_eV": 0.57, "gap_is_direct": false, "least_direct_gap_eV": 0.79, "density_g_per_cm3": 7.73, "volume_Å3_per_atom": 31.1, "magnetic_order": "none", "formation_energy_with_spin_orbit_eV_per_atom": -0.298, "band_gap_with_spin_orbit_eV": 0.52, "least_direct_gap_with_spin_orbit_eV": 0.74, "dimensions_of_bonding": 3, "is_polar": true, "nearest_neighbours_Å": {"Sb–Se": 2.61, "Tl–Se": 2.62}, "neighbours": {"Tl1": "3 Se at 2.62 Å [TlSe₃ trigonal plane]", "Tl2": "5 Se at 3.03 to 3.40 Å and 2 Tl at 3.60 Å", "Tl3": "5 Se at 3.04 to 3.51 Å and 2 Tl at 3.46 Å", "Sb": "6 Se (3 at 2.61 and 3 at 3.38 Å) [SbSe₃ trigonal pyramid]", "Se1": "6 Tl (1 at 2.62 and 5 at 3.04 to 3.51 Å) and 1 Sb at 3.38 Å", "Se2": "1 Sb at 2.61 Å and 5 Tl at 3.03 to 3.42 Å"}, "shortest_distances_of_other_pairs_Å": {"Tl–Sb": 3.79}, "lowest_mixture_of_other_formulas": [{"formula": "Tl3SbSe3", "space_group": "P2_13", "share_of_atoms": 0.5, "formation_energy_eV_per_atom": -0.42, "structure_is_from": "the Materials Project"}, {"formula": "Tl5Se3", "space_group": "P4/n", "share_of_atoms": 0.286, "formation_energy_eV_per_atom": -0.415, "structure_is_from": "the Materials Project"}, {"formula": "TlSe", "space_group": "I4/mcm", "share_of_atoms": 0.214, "formation_energy_eV_per_atom": -0.371, "structure_is_from": "the Materials Project"}], "energy_above_that_mixture_meV_per_atom": 56}, "notes_on_the_results": {"notes": ["DFT reaches this structure both by itself and after a learned potential has taken the relaxation's first steps. No distortion of lower symmetry was looked for, except any that an order of spins or orbitals brings, so the crystal may be unstable against one.", "With a gap as narrow as this crystal's, r²SCAN+rVV10 can put the wrong valley lowest, as it does in Ge.", "Through its 3 Se, Tl1 shares edges with 3 Tl, and corners with 9 Tl (Tl–Se–Tl 85 to 134°) and 3 Sb. Through its 5 Se, Tl2 shares a face with 1 Sb, edges with 6 Tl, and corners with 10 Tl (Tl–Se–Tl 65 to 164°) and 2 Sb. Through its 5 Se, Tl3 shares a face with 1 Sb, edges with 7 Tl, and corners with 9 Tl (Tl–Se–Tl 62 to 163°) and 2 Sb. Through its 6 Se, Sb shares faces with 6 Tl, and corners with 15 Tl.", "No moments survive from a start with parallel spins.", "The band gap is indirect, from a point near k = (0.02, 0.01, 0.5) to the zone-boundary point k = (0, 0, 1.5). The least direct gap lies at the zone-boundary point k = (0.5, 0, 0.5). Here k is in the reciprocal axes of the conventional cell."], "on_the_method": {"known_error": "On compounds with a large volume per atom in our tests, it missed measured formation enthalpies by 0.06 eV per atom and volumes by 1.7% on average. Its competing phases and elements may have used any of our builds. Put on one zero, their energies agreed within 0.13 meV per atom in nine of ten, but about one magnetic run in fifty ended in another state."}}, "run_times": {"relaxation_and_ground_state": ["The learned potential PET-MAD, first guess at the structure, which DFT may not use (14 atoms): 22 s on 4 vCPUs (Intel Xeon).", "Our DFT code, r²SCAN+rVV10 single point, 3 runs (14 atoms, 3×3×3 k-mesh): from 16 s to 30 s (spin-polarised) on 4 vCPUs (Intel Xeon), summing to 75 s.", "Our DFT code, r²SCAN+rVV10 relaxation, 4 runs (14 atoms): from 14 s (50 k-points, 6 steps) to 20 s (3×3×3 k-mesh, 9 steps) on 16 vCPUs (Intel Xeon), summing to 68 s.", "Our DFT code, r²SCAN+rVV10 single point with band energies, 3 runs (14 atoms, 4×4×4 k-mesh): from 17 s (bands at 88 k-points) to 24 s (bands at 38 k-points) on 16 vCPUs (Intel Xeon), summing to 59 s.", "Our DFT code, r²SCAN+rVV10+SOC single point with band energies (14 atoms, 3×3×3 k-mesh, bands at 10 k-points): 24 s on 16 vCPUs (Intel Xeon).", "Together these used 47 vCPU-minutes."]}}